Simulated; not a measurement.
{"formula": "Sr2IrCuC", "space_group": "P4/mmm", "property": "optical response and colour of a metal", "method": {"name": "r²SCAN", "program": "dft", "known_error": "In our tests on 21 metals, its reflectance near 633 nm missed the measured one by 4 percentage points in the median, but by 19 to 28 in copper, TiN and AuAl₂, and in an earlier test by 38 in VN."}, "notes": ["The spectrum is that of independent particles, without local fields or spin–orbit coupling. The free electrons' damping isn't calculated, but taken as 0.1 eV. The transitions between bands are smeared by 0.1 eV, and their lifetimes, which would smooth peaks and dips, are left out.", "A reflectance is a flat surface's at normal incidence, and the colour is that of its mirror reflection in daylight. They and ε are means over polarisations. The film is free-standing and has that mean ε, and the sunlight is AM1.5G. The sphere is far smaller than the wavelength, and a value for a range is a mean over photon energy.", "r²SCAN puts the filled d bands of Cu too high, so any transitions from them begin too low, in a true metal by some tenths of an eV.", "The lowest plasmon is taken as the first energy at which ε₁ rises through zero with an ε₂ under 2, or under 5 if that zero is sharp. The strongest peak of energy loss can lie far higher. Over 8 eV ε₁ often grazes zero, so the plasmon can be many eV wide, and another zero could have counted. Its energy hasn't been tested against measurement."], "structure": {"cell": {"a": 5.459, "c": 3.835}, "sites": [["Sr", "2e", 0, 0.5, 0.5], ["Ir", "1a", 0, 0, 0], ["Cu", "1c", 0.5, 0.5, 0], ["C", "1b", 0, 0, 0.5]], "relaxed_in": "r²SCAN", "starting_structure": "a calculated one from the Alexandria database"}, "values": {"unscreened_plasma_energy_of_free_electrons_eV": 4.26, "least_unscreened_plasma_energy_over_polarisations_eV": 2.13, "polarisation_of_plasmon_and_onset": "along c", "lowest_plasmon_eV": 8.47, "interband_onset_eV": null, "reflectance_percent": {"450 nm": 43, "550 nm": 46, "633 nm": 49, "650 nm": 48}, "permittivity_at_633_nm": {"ε1": -0.64, "ε2": 14}, "interband_ε2": {"0.5 eV": 7.7, "0.75 eV": 3.6, "1 eV": 6.2, "1.25 eV": 14, "1.5 eV": 18, "2 eV": 14, "3 eV": 6.5, "5 eV": 3.2}, "plasmonic_quality_−ε1/ε2_at_633_nm": 0.05, "colour_CIELAB": {"L*": 74, "a*": 0, "b*": 4, "C*": 4}, "sunlight_absorbed_by_an_opaque_piece_percent": 49, "daylight_through_a_10_nm_film_percent": 37, "width_of_hyperbolic_range_eV": 0.44, "absorption_of_a_small_sphere_in_water_um2_per_um3": {"400 to 700 nm": 25, "700 to 1350 nm": 6.6}, "mean_interband_ε2_from_800_to_2500_nm": 9.6}, "ground_state": {"method": "r²SCAN", "program": "dft", "energy_above_hull_meV_per_atom": 95, "magnetic_order": "none"}, "notes_on_the_results": {"notes": ["The free electrons' plasma energy is 4.26 eV (2.1 across c and 6.7 along c). The plasmon is given for light polarised along c, where the crystal conducts best. That polarisation's ε₁ first rises through zero at 1.79 eV, but with an ε₂ of 9.4 that is too damped to count as a plasmon. The lowest zero that is sharp, or has little loss, is the plasmon at 8.47 eV.", "Up to 8 eV, the mean ε₂ of the transitions between bands has a local peak of 18 at 1.5 eV. For light polarised along c, the ε₂ of the transitions between bands is already over 1 at 0.3 eV, the lowest energy that is looked at, so no onset is given. But it falls under 1 higher up. Counting only energies below 5 eV, it stays there longest from 0.39 eV, and that stretch ends at 0.84 eV. A clear window, in which it stays under 1 just above the plasmon, is looked for only where the plasmon lies under 5 eV.", "At 633 nm, depending on the polarisation, it reflects 47% across c and 51% along c, a contrast of 4 points.", "Between 0.5 and 5 eV, a small sphere of it in water absorbs with its most prominent peak at 4.20 eV, where its cross-section for each volume is 83 μm² per μm³ and ε is −1.8 + 2.8i for the polarisation that absorbs most. The sphere's plasmon needs ε₁ near −3.5 and a small ε₂.", "From 0.76 eV to 1.20 eV the crystal is hyperbolic: ε₁ is negative for one polarisation and positive for another, and in both larger in size than ε₂. The loss matters least at 0.92 eV, where ε is 13 + 5.7i across c and −38 + 7.7i along c. Its lower end is set by the positive ε₁, and just beyond it ε is 5.9 + 6.2i across c. Its upper end is set by the positive ε₁, and just beyond it ε is 16 + 17i across c."]}, "run_times": {"this_property": ["r²SCAN single point with independent-particle optics (5 atoms, 504 k-points, 252-point k-mesh for the optics, 81 bands, k·p interpolation between the k-points): 35 s on 4 vCPUs (AMD EPYC)."]}}